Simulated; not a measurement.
{"material": "amorphous Nb₀.₇Er₀.₃O₂.₂ on 4H-SiC", "family": "amorphous insulators on GaN and silicon carbide", "design": {"channel": "4H-SiC", "host": "Nb", "guest": "Er", "share": 0.3, "nitrogen": 0}, "what": "one cell of amorphous Nb₀.₇Er₀.₃O₂.₂", "formula": "Er9Nb21O66", "method": "Quenched from the melt with the learned potential PET-MAD, which also gave the vibrations, and relaxed with its cell in r²SCAN (our DFT code). The gap with vibrations is from one snapshot, so its difference from the gap at rest is noisy. A gap is at Γ. It passes over one filled level for every 20 anions, and up to as many empty ones that are spread over fewer than ten atoms. The number of empty levels that are passed over is 0 in r²SCAN, 0 in HSE06, and in dielectric-dependent PBE0 0 at rest and 2 in the snapshot. So those four gaps may not all end on the same level. With no empty level passed over in each, and the same filled ones, the gaps would be 3.56, 4.61, 5.29 and 4.61 eV. Our DFT code is version 0.2.0, and VASP is version 6.6.1, in our patched build r10. PET-MAD gives forces in two ways, as the gradient of its energy and by a quicker direct prediction, which needn't agree with it. This cell was quenched with the gradient, and the glasses in the method's own check against measurements with the direct forces. The optical permittivity is from r²SCAN in VASP.", "check_against_measurements": {"summary": "Barriers for holes were compared with 18 photoemission values from three groups, mostly of simple oxides on GaN. A change of insulator within one group's values was 0.63 eV off, against 1.03 eV for predicting no change, but among the metal oxides alone it was hardly better than predicting no change. Barriers for electrons failed the same check (1.6 eV off, no better than no change), and oxynitrides, the interface's own dipole and the other properties are unchecked.", "properties": {"barrier for holes": {"bar": "missed, with an error in a change of 0.63 eV, where 0.5 was allowed and predicting no change gives 1.03", "least_change_taken_as_resolved": "0.65 eV"}}, "failed": {"barrier for electrons": "an error in a change of 1.63 eV, against a bar of 0.50 and 1.60 for predicting no change"}}, "known_limit": "Against 12 measured cases on GaN and SiC, ten of this method's conduction edges were within about 0.8 eV, as often high as low. MgO's was about 3 eV too low, and that of an oxide of Al and Ti 1.5 eV too high. So a change in the barrier for electrons between insulators was no better than predicting none. Where our DFT code holds a lanthanide's 4f shell in the core, it uses pslibrary's PAW files with an added f projector. That projector was set by agreement with VASP, so a repeat in VASP isn't wholly independent.", "caveats": ["The learned potential treated Er as Y. DFT has Er with its 4f shell in the core, so the edges leave out any 4f levels.", "By our own rule, a cell is partly crystallised if its cations' strongest Bragg peak is over half a perfect crystal's. Glassy ones have 0.15 to 0.4 of it, and some lie between.", "The hybrid's gaps of these glasses can miss those of real films by about 2 eV either way. Silica's is 9.9 eV against a measured 8.9 (Afanas'ev and Stesmans, 2000), and MgO's barriers on GaN are 2.3 eV for holes and 0.1 for electrons, against a measured 1.2 and 2.8 (Supardan and colleagues, 2019)."], "quench_ps": 14.1, "partly_crystallised": false, "density_g_cm3": 5.21, "optical_permittivity_zz": 4.172, "gap_ev": {"r2scan": 3.564, "hse06": 4.613, "dielectric_dependent_pbe0": 5.285, "dielectric_dependent_pbe0_with_vibrations": null}, "cations": {"Er": {"anions_around": 7.0, "median_bond_angstrom": 2.291}, "Nb": {"anions_around": 5.381, "median_bond_angstrom": 1.932}}, "largest_force_left_ev_angstrom": 0.157, "structure_from_learned_potential": {"lattice_angstrom": [[11.426, 0.0, 0.0], [0.0, 11.426, 0.0], [0.0, 0.0, 11.426]], "sites_fractional": [["O", 0.1522, 0.1255, 0.8444], ["Nb", 0.6186, 0.5235, 0.53], ["O", 0.4423, 0.6594, 0.9198], ["O", 0.2014, 0.5036, 0.3644], ["Nb", 0.1724, 0.1772, 0.3534], ["Nb", 0.3314, 0.9269, 0.3362], ["O", 0.3097, 0.3849, 0.0485], ["O", 0.1925, 0.296, 0.2516], ["O", 0.1644, 0.4041, 0.855], ["O", 0.6382, 0.3245, 0.2044], ["Nb", 0.8725, 0.1361, 0.5029], ["O", 0.5415, 0.4737, 0.0608], ["Nb", 0.3388, 0.7831, 0.8701], ["O", 0.6822, 0.9408, 0.9066], ["O", 0.924, 0.323, 0.8207], ["Er", 0.3159, 0.2534, 0.9075], ["Nb", 0.4284, 0.7672, 0.5559], ["O", 0.9685, 0.1039, 0.6597], ["Nb", 0.8539, 0.1855, 0.7778], ["O", 0.6884, 0.1278, 0.1017], ["O", 0.2106, 0.8165, 0.3048], ["Er", 0.8113, 0.5432, 0.7566], ["O", 0.9439, 0.7984, 0.545], ["O", 0.2541, 0.8054, 0.0006], ["O", 0.4797, 0.8374, 0.3623], ["O", 0.5536, 0.8733, 0.6262], ["O", 0.0906, 0.2277, 0.0393], ["O", 0.2157, 0.0708, 0.6114], ["O", 0.5268, 0.0991, 0.7524], ["O", 0.7724, 0.202, 0.6188], ["Er", 0.499, 0.0256, 0.0458], ["O", 0.0478, 0.7251, 0.1358], ["O", 0.308, 0.0842, 0.4014], ["O", 0.3761, 0.7289, 0.6993], ["O", 0.2197, 0.5008, 0.624], ["O", 0.3572, 0.6374, 0.4714], ["O", 0.645, 0.4799, 0.3783], ["O", 0.8105, 0.2293, 0.374], ["O", 0.4938, 0.1774, 0.5354], ["Nb", 0.9494, 0.6474, 0.513], ["Er", 0.6354, 0.3071, 0.9982], ["Er", 0.0663, 0.7761, 0.9519], ["O", 0.6084, 0.5973, 0.736], ["O", 0.0199, 0.6357, 0.3656], ["O", 0.0332, 0.1696, 0.4335], ["Nb", 0.7933, 0.2161, 0.2058], ["O", 0.74, 0.7999, 0.3535], ["Nb", 0.5573, 0.4665, 0.2245], ["Nb", 0.2505, 0.4451, 0.1802], ["O", 0.4029, 0.9745, 0.2028], ["O", 0.8678, 0.8151, 0.9636], ["O", 0.8151, 0.9972, 0.4698], ["O", 0.7921, 0.6162, 0.5275], ["O", 0.2284, 0.8997, 0.7851], ["O", 0.4091, 0.4361, 0.2831], ["Nb", 0.1242, 0.0162, 0.7367], ["Er", 0.8148, 0.9766, 0.0641], ["O", 0.2647, 0.2951, 0.4751], ["O", 0.0446, 0.9578, 0.0245], ["O", 0.8977, 0.0956, 0.1892], ["Er", 0.0026, 0.3914, 0.9941], ["O", 0.745, 0.9648, 0.6977], ["O", 0.5018, 0.3935, 0.8362], ["O", 0.1583, 0.0581, 0.2366], ["O", 0.7039, 0.2339, 0.8305], ["O", 0.5813, 0.6872, 0.5111], ["Er", 0.7378, 0.8244, 0.5485], ["O", 0.3565, 0.257, 0.7121], ["O", 0.5899, 0.6387, 0.216], ["O", 0.7133, 0.4959, 0.9143], ["O", 0.4851, 0.1988, 0.9822], ["O", 0.2783, 0.6146, 0.1813], ["O", 0.3297, 0.8862, 0.5087], ["Nb", 0.6108, 0.7911, 0.2659], ["O", 0.1932, 0.6649, 0.8299], ["Nb", 0.3407, 0.1818, 0.5721], ["O", 0.8743, 0.0635, 0.8868], ["Nb", 0.1226, 0.5327, 0.7713], ["O", 0.8476, 0.3246, 0.0975], ["O", 0.2947, 0.0791, 0.0162], ["O", 0.4734, 0.4437, 0.5503], ["O", 0.7061, 0.425, 0.6302], ["Nb", 0.1418, 0.0789, 0.067], ["Nb", 0.5836, 0.9574, 0.7689], ["Nb", 0.8413, 0.8792, 0.8142], ["Nb", 0.3036, 0.483, 0.4865], ["O", 0.9957, 0.5552, 0.6453], ["Er", 0.5785, 0.2776, 0.6827], ["O", 0.6402, 0.8927, 0.1431], ["O", 0.0967, 0.4858, 0.1387], ["O", 0.0028, 0.8871, 0.7809], ["O", 0.4575, 0.9045, 0.8807], ["Nb", 0.5549, 0.5407, 0.8769], ["O", 0.8015, 0.7419, 0.7358], ["Nb", 0.1404, 0.6742, 0.2498], ["O", 0.986, 0.5606, 0.8725]]}, "structure_after_r2scan": {"lattice_angstrom": [[10.938, 0.16, 0.277], [0.16, 11.892, 0.136], [0.277, 0.136, 11.066]], "sites_fractional": [["O", 0.159, 0.1182, 0.8266], ["Nb", 0.6449, 0.5339, 0.518], ["O", 0.4491, 0.6698, 0.9182], ["O", 0.1995, 0.4585, 0.3761], ["Nb", 0.194, 0.1734, 0.3999], ["Nb", 0.3197, 0.93, 0.3459], ["O", 0.3503, 0.3488, 0.0731], ["O", 0.2121, 0.2658, 0.2671], ["O", 0.1856, 0.4068, 0.8726], ["O", 0.6225, 0.3312, 0.2057], ["Nb", 0.8635, 0.1439, 0.5004], ["O", 0.5595, 0.4906, 0.0595], ["Nb", 0.3247, 0.7741, 0.8739], ["O", 0.6466, 0.9458, 0.8945], ["O", 0.9469, 0.2848, 0.8312], ["Er", 0.2855, 0.2325, 0.9246], ["Nb", 0.4103, 0.7471, 0.5445], ["O", 0.9597, 0.0989, 0.6635], ["Nb", 0.844, 0.1817, 0.7898], ["O", 0.6823, 0.1356, 0.1093], ["O", 0.2134, 0.8311, 0.2678], ["Er", 0.8251, 0.5781, 0.7303], ["O", 0.9548, 0.8192, 0.5126], ["O", 0.2422, 0.7848, 0.0253], ["O", 0.4801, 0.8548, 0.4041], ["O", 0.5501, 0.83, 0.6426], ["O", 0.1012, 0.2201, 0.0399], ["O", 0.2017, 0.0872, 0.5831], ["O", 0.4235, 0.032, 0.683], ["O", 0.7682, 0.2139, 0.6295], ["Er", 0.4956, 0.0007, 0.0373], ["O", 0.0312, 0.7038, 0.0991], ["O", 0.3513, 0.0779, 0.4085], ["O", 0.3528, 0.7205, 0.7008], ["O", 0.2358, 0.4762, 0.6343], ["O", 0.3443, 0.6222, 0.4713], ["O", 0.6836, 0.4973, 0.3555], ["O", 0.792, 0.2358, 0.3769], ["O", 0.5369, 0.2016, 0.5455], ["Nb", 0.9808, 0.6734, 0.4904], ["Er", 0.5702, 0.2976, 0.0112], ["Er", 0.0564, 0.8144, 0.9412], ["O", 0.6114, 0.5922, 0.7134], ["O", 0.0684, 0.6538, 0.3416], ["O", 0.0273, 0.1866, 0.4427], ["Nb", 0.7811, 0.229, 0.2039], ["O", 0.7272, 0.8177, 0.3423], ["Nb", 0.568, 0.4867, 0.2278], ["Nb", 0.2515, 0.4212, 0.1914], ["O", 0.4315, 0.9199, 0.2085], ["O", 0.8527, 0.8337, 0.9681], ["O", 0.8162, 0.0085, 0.4618], ["O", 0.8141, 0.6369, 0.5172], ["O", 0.2045, 0.89, 0.8005], ["O", 0.4203, 0.4484, 0.3041], ["Nb", 0.1192, 0.0204, 0.7196], ["Er", 0.8206, 0.9891, 0.083], ["O", 0.2926, 0.2827, 0.4923], ["O", 0.0354, 0.963, 0.0563], ["O", 0.9113, 0.1164, 0.1871], ["Er", 0.0017, 0.379, 0.986], ["O", 0.7148, 0.9764, 0.6816], ["O", 0.5244, 0.409, 0.8485], ["O", 0.1676, 0.0437, 0.2912], ["O", 0.6918, 0.2461, 0.8484], ["O", 0.5747, 0.6785, 0.4919], ["Er", 0.7469, 0.8383, 0.5335], ["O", 0.3819, 0.2561, 0.7314], ["O", 0.5661, 0.6605, 0.2219], ["O", 0.7356, 0.5645, 0.9065], ["O", 0.4657, 0.1628, 0.9586], ["O", 0.2778, 0.5856, 0.1701], ["O", 0.2814, 0.8538, 0.5002], ["Nb", 0.5893, 0.81, 0.2602], ["O", 0.1746, 0.6614, 0.8523], ["Nb", 0.384, 0.1715, 0.596], ["O", 0.8502, 0.0565, 0.8978], ["Nb", 0.138, 0.5295, 0.777], ["O", 0.8467, 0.3362, 0.1026], ["O", 0.2726, 0.06, 0.0559], ["O", 0.5038, 0.4445, 0.5447], ["O", 0.7427, 0.4409, 0.6214], ["Nb", 0.1188, 0.0812, 0.121], ["Nb", 0.5498, 0.9469, 0.7458], ["Nb", 0.8137, 0.8929, 0.8181], ["Nb", 0.3177, 0.4615, 0.4831], ["O", 0.0306, 0.6061, 0.6359], ["Er", 0.5972, 0.317, 0.6855], ["O", 0.65, 0.8994, 0.1299], ["O", 0.1041, 0.4427, 0.1311], ["O", 0.9828, 0.9074, 0.7728], ["O", 0.4328, 0.8987, 0.8832], ["Nb", 0.5732, 0.5563, 0.8776], ["O", 0.7943, 0.7644, 0.7268], ["Nb", 0.1606, 0.7005, 0.1933], ["O", 0.9771, 0.5134, 0.8416]]}, "notes_on_the_results": {"why_null": "Values of dielectric_dependent_pbe0_with_vibrations that aren't known to be sound are left out."}, "run_times": ["r²SCAN and HSE06 on the channel's crystal in our DFT code (8 atoms): 8 s on 16 vCPUs (Intel Xeon).", "melt and quench of the insulator on the channel with PET-MAD, 10 runs (276 atoms): 1,157 to 3,729 s each on 16 vCPUs (AMD EPYC).", "r²SCAN relaxation of the stack in our DFT code, 10 runs (372 atoms): 240 to 647 s each on 16 vCPUs (AMD EPYC, Intel Xeon).", "melt, quench and vibrations of the glass with PET-MAD, on its energy's gradient, 6 runs (96 atoms): 3,308 to 3,577 s each on 4 vCPUs (AMD EPYC).", "r²SCAN relaxation of the glass in our DFT code, 6 runs (96 atoms): 198 to 2,182 s each on 16 vCPUs (AMD EPYC, Intel Xeon).", "levels of the glass in our DFT code, once with HSE06 and twice with dielectric-dependent PBE0, 6 runs (96 atoms): 240 to 831 s each on 16 vCPUs (AMD EPYC, Intel Xeon)."]}